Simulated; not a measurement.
{"material": "amorphous SiO₂/largely crystalline HfO₂ with an oxide layer of 50% B and 50% In", "family": "dipole layers between amorphous silica and largely crystalline hafnia", "design": {"dopant": "B", "codopant": "In", "share": 50}, "added_cations_1e14_per_cm2": {"B": 3.63, "In": 3.63}, "method": "Learned potentials made this structure. NEP89 quenched the two films, and PET-MAD relaxed them, and then, with every mass set to 25 u, melted the middle of the stack at 5000 K, held it at 3200 K for 4.5 ps, cooled it to 1400 K in 9 ps and then to 100 K, and relaxed it. r²SCAN at 500 eV (PAW, Γ point, dipole correction) then relaxed it for up to 12 steps, towards 0.12 eV/Å. Atoms tagged 0 stayed where the potentials put them, and those tagged 2 moved as one body. The undoped stacks' and crystalline oxides' values were calculated beforehand in the DFT code, with the same PAW files. A threshold shift is the vacuum step of a blank, which is the same stack with a layer of HfO₂, less this stack's.", "check_against_measurements": "This method missed its check: for six elements, differences between mean shifts were 0.32 V off, where 0.25 was allowed and predicting no change gives 0.44. That supports a large change's direction, and not its size. The other quantities are unchecked. No measured shift was compared for B. No measured shift was compared for In.", "limits": "There is no silicon channel, gate metal or fixed charge, and the layer was put at the interface by hand. The potentials have no explicit long-range electrostatics. PET-MAD's energies favour large dipoles more than r²SCAN's do, so it probably exaggerates differences between layers. The slab's free faces can set its gap. The melt's height is fixed by an assumed volume for each oxide, which the added thickness mostly repeats.", "note": "This is one small glass. Its step scatters from glass to glass by 0.6 to 1.2 V, depending on the layer, so only the mean of many is a prediction. A state's shares are as the DFT code divides it among the atoms, and another division would give other shares.", "zero_of_the_shifts": "The blank only adds HfO₂ to HfO₂, which should shift nothing, yet its vacuum step lies 0.26 ± 0.05 V from that of the stack with no layer, for an unknown cause. So the zero of these shifts is unsure by about that much, and those from the blank were mostly more negative than the measured ones. This layer's mean shift is negative from the blank and positive from the stack with no layer, so the calculation doesn't show which way it moves a threshold.", "threshold_shift_of_all_cells_V": {"mean": -0.071, "standard_error": 0.074, "cells": 126, "mean_from_the_stack_with_no_layer": 0.189}, "left_out_of_the_mean_because": "the gap was under 0.2 eV", "r2SCAN": {"vacuum_step_hafnia_less_silica_eV": -2.6, "slab_gap_eV": 0.033, "highest_filled_state_shares": {"Si": 0.06, "O": 0.94, "Hf": 0.0, "B": 0.0, "In": 0.0}, "lowest_empty_state_shares": {"Si": 0.02, "O": 0.5, "Hf": 0.01, "B": 0.01, "In": 0.45}, "threshold_shift_V": 0.734, "largest_force_left_eV_per_angstrom": 0.102, "dopants": {"B": {"effective_coordination_number": 2.98, "oxygen_bond_angstrom": 1.378, "share_of_its_oxygens_on_Si": 0.25, "share_of_its_oxygens_on_Hf": 0.75}, "In": {"effective_coordination_number": 4.31, "oxygen_bond_angstrom": 2.113, "share_of_its_oxygens_on_Si": 0.15, "share_of_its_oxygens_on_Hf": 0.77}}, "Si_O_Si_bridges": 44, "oxygens_on_one_Si": 8, "O_O_bonds": 0}, "structure_from_the_learned_potentials": {"cell_angstrom": [10.5, 10.5, 29.0], "elements": "Si O O O O Si O Si O O O O O O O O Si O O O O Si Si O Si Si Si Si O O O O O O O O O Si O O O Si Si O O O Si O Si Si Si Si O O Si O O O O O O O Si Si O O Si Si O Si O O O O O O O Hf O O O O O O Hf Hf Hf Hf Hf Hf Hf O O Hf Hf Hf Hf Hf Hf Hf Hf Hf Hf O O O O O Hf O O O Hf O O Hf O O O O O O O O O O O O O Hf O O Hf O O O O O Hf O O O O O B O O In O O B In O B O B In O O O O O O In", "tags": "00000110011001011111111110001000100000011011111001110100100101001111111022111212111212111222212111111221221221112122111222122212221122221112211211111111111111111111", "positions_angstrom": [[9.438, 1.567, 7.43], [3.667, 6.087, 7.589], [10.252, 8.343, 5.809], [7.912, 2.169, 7.583], [0.241, 3.894, 8.711], [9.983, 9.352, 11.897], [3.191, 4.039, 11.533], [0.986, 3.529, 7.338], [6.335, 0.138, 7.344], [7.266, 6.065, 11.561], [4.872, 10.048, 10.777], [3.45, 8.221, 9.113], [4.907, 9.695, 5.452], [1.467, 2.146, 10.763], [9.073, 8.654, 8.309], [0.527, 3.99, 12.37], [9.785, 3.819, 13.373], [7.054, 0.827, 11.559], [8.313, 4.097, 12.747], [5.784, 9.818, 13.222], [0.713, 9.066, 12.962], [6.293, 7.088, 10.737], [7.265, 10.454, 12.916], [9.882, 5.006, 14.557], [9.243, 4.643, 8.764], [6.342, 1.71, 7.699], [2.511, 9.424, 8.522], [1.383, 8.343, 6.013], [8.562, 9.43, 12.745], [2.467, 2.821, 7.46], [5.47, 8.047, 7.393], [5.261, 2.635, 6.883], [8.506, 4.06, 10.152], [9.355, 0.16, 6.649], [1.267, 4.969, 6.664], [10.402, 2.577, 6.574], [9.43, 6.233, 9.049], [3.481, 10.419, 5.864], [10.253, 1.352, 8.824], [1.776, 10.296, 9.655], [5.399, 6.464, 9.544], [2.72, 5.62, 6.343], [4.68, 3.451, 11.933], [8.36, 4.595, 7.466], [5.913, 1.663, 9.288], [5.232, 7.718, 11.796], [1.883, 3.124, 11.971], [7.583, 8.795, 6.064], [6.082, 9.27, 6.529], [5.64, 0.993, 10.71], [4.686, 9.195, 12.157], [8.957, 7.684, 9.557], [2.229, 6.995, 5.579], [10.218, 0.282, 11.212], [9.071, 9.065, 6.72], [2.196, 9.582, 5.294], [7.629, 0.839, 14.229], [1.453, 8.596, 7.619], [3.56, 4.339, 5.676], [7.425, 8.025, 10.066], [3.37, 10.364, 7.505], [9.905, 8.149, 10.826], [4.518, 7.212, 8.402], [3.714, 2.834, 6.363], [9.59, 0.669, 16.143], [6.024, 3.933, 11.171], [8.742, 1.592, 15.106], [7.535, 4.478, 11.34], [2.319, 2.381, 13.344], [0.679, 0.925, 10.061], [4.593, 1.879, 11.562], [3.457, 1.497, 5.433], [0.244, 9.805, 21.68], [3.748, 2.031, 21.888], [8.822, 5.884, 19.523], [9.521, 7.619, 15.832], [4.708, 7.908, 15.473], [7.247, 0.559, 23.268], [5.462, 3.436, 20.019], [7.242, 9.805, 21.681], [3.829, 6.679, 18.245], [5.462, 8.745, 20.009], [10.443, 3.715, 17.73], [5.494, 6.966, 23.699], [5.11, 2.108, 18.444], [3.746, 0.557, 23.267], [3.671, 2.695, 14.745], [7.065, 10.127, 19.437], [1.903, 7.418, 18.311], [1.995, 8.396, 22.164], [8.996, 3.149, 22.184], [8.993, 4.523, 23.653], [1.996, 1.709, 23.704], [0.13, 9.935, 19.645], [5.495, 8.396, 22.164], [9.106, 2.134, 18.317], [3.899, 5.549, 16.59], [3.972, 5.17, 19.706], [4.014, 9.65, 16.182], [7.169, 4.765, 19.631], [3.942, 9.885, 19.495], [7.244, 5.815, 23.278], [3.744, 5.816, 23.278], [2.009, 9.314, 14.898], [8.994, 6.965, 23.699], [5.494, 9.77, 23.631], [7.488, 8.941, 17.923], [1.993, 4.523, 23.652], [5.496, 3.148, 22.185], [5.646, 5.773, 15.643], [2.89, 9.163, 17.701], [8.974, 0.567, 19.576], [0.244, 5.815, 23.277], [3.732, 0.881, 15.365], [3.743, 4.556, 21.699], [0.246, 0.559, 23.267], [4.015, 4.084, 18.015], [1.938, 5.887, 19.747], [8.078, 2.708, 16.11], [0.244, 4.557, 21.697], [5.495, 4.524, 23.652], [7.245, 4.558, 21.698], [1.995, 8.819, 20.004], [0.245, 2.034, 21.888], [8.998, 9.768, 23.632], [1.994, 6.965, 23.697], [5.736, 6.022, 19.805], [3.745, 7.279, 21.882], [0.244, 7.279, 21.88], [8.995, 8.394, 22.164], [7.14, 1.547, 18.35], [9.156, 8.601, 20.073], [1.997, 3.148, 22.184], [8.996, 1.708, 23.706], [7.245, 7.278, 21.881], [7.247, 2.033, 21.889], [2.13, 6.572, 16.361], [5.367, 0.784, 19.999], [0.143, 4.822, 19.51], [5.498, 1.708, 23.706], [1.996, 9.77, 23.632], [1.781, 3.223, 19.926], [3.089, 1.446, 18.955], [3.74, 9.804, 21.679], [1.873, 2.03, 19.226], [3.172, 9.19, 12.791], [6.75, 7.46, 14.342], [8.476, 6.554, 14.467], [9.777, 2.388, 14.126], [5.617, 2.78, 16.363], [5.725, 7.048, 15.14], [0.123, 9.36, 15.846], [2.626, 4.118, 15.689], [6.866, 3.205, 16.676], [9.022, 3.338, 19.944], [1.993, 9.204, 13.521], [0.702, 5.022, 16.245], [7.148, 4.072, 17.713], [0.713, 1.34, 18.866], [0.279, 8.903, 17.89], [0.179, 6.278, 17.971], [5.024, 0.003, 17.695], [4.913, 3.605, 13.521], [8.933, 7.564, 18.166]]}, "structure_after_r2SCAN": {"cell_angstrom": [10.5, 10.5, 29.0], "elements": "Si O O O O Si O Si O O O O O O O O Si O O O O Si Si O Si Si Si Si O O O O O O O O O Si O O O Si Si O O O Si O Si Si Si Si O O Si O O O O O O O Si Si O O Si Si O Si O O O O O O O Hf O O O O O O Hf Hf Hf Hf Hf Hf Hf O O Hf Hf Hf Hf Hf Hf Hf Hf Hf Hf O O O O O Hf O O O Hf O O Hf O O O O O O O O O O O O O Hf O O Hf O O O O O Hf O O O O O B O O In O O B In O B O B In O O O O O O In", "tags": "00000110011001011111111110001000100000011011111001110100100101001111111022111212111212111222212111111221221221112122111222122212221122221112211211111111111111111111", "positions_angstrom": [[9.438, 1.567, 7.43], [3.667, 6.087, 7.589], [10.252, 8.343, 5.809], [7.912, 2.169, 7.583], [0.241, 3.894, 8.711], [10.032, 9.329, 11.842], [3.246, 3.967, 11.396], [0.986, 3.529, 7.338], [6.335, 0.138, 7.344], [7.3, 5.989, 11.549], [4.923, 9.989, 10.706], [3.45, 8.221, 9.113], [4.907, 9.695, 5.452], [1.513, 2.104, 10.686], [9.073, 8.654, 8.309], [0.604, 3.981, 12.246], [9.823, 3.804, 13.196], [7.139, 0.705, 11.439], [8.368, 3.895, 12.507], [5.829, 9.792, 13.16], [0.762, 9.067, 12.9], [6.334, 7.04, 10.723], [7.321, 10.384, 12.826], [9.852, 5.04, 14.313], [9.252, 4.674, 8.606], [6.342, 1.71, 7.699], [2.511, 9.424, 8.522], [1.383, 8.343, 6.013], [8.606, 9.325, 12.704], [2.467, 2.821, 7.46], [5.47, 8.047, 7.393], [5.261, 2.635, 6.883], [8.41, 4.055, 9.916], [9.355, 0.16, 6.649], [1.267, 4.969, 6.664], [10.402, 2.577, 6.574], [9.43, 6.233, 9.049], [3.481, 10.419, 5.864], [10.253, 1.352, 8.824], [1.758, 10.25, 9.668], [5.43, 6.458, 9.521], [2.72, 5.62, 6.343], [4.719, 3.405, 11.851], [8.545, 4.663, 7.227], [5.897, 1.664, 9.275], [5.279, 7.661, 11.788], [1.94, 3.088, 11.874], [7.583, 8.795, 6.064], [6.082, 9.27, 6.529], [5.693, 0.932, 10.668], [4.74, 9.149, 12.089], [8.985, 7.672, 9.542], [2.229, 6.995, 5.579], [10.21, 0.282, 11.202], [9.071, 9.065, 6.72], [2.196, 9.582, 5.294], [7.721, 0.827, 14.075], [1.453, 8.596, 7.619], [3.56, 4.339, 5.676], [7.47, 8.004, 10.112], [3.37, 10.364, 7.505], [9.972, 8.122, 10.789], [4.518, 7.212, 8.402], [3.714, 2.834, 6.363], [9.628, 0.707, 16.023], [6.019, 3.909, 11.048], [8.806, 1.616, 14.948], [7.544, 4.404, 11.187], [2.379, 2.325, 13.229], [0.678, 0.904, 10.038], [4.707, 1.804, 11.6], [3.457, 1.497, 5.433], [0.19, 9.732, 21.424], [3.694, 1.958, 21.632], [8.754, 5.826, 19.242], [9.518, 7.686, 15.547], [4.642, 7.704, 15.373], [7.192, 0.486, 23.013], [5.414, 3.368, 19.781], [7.188, 9.732, 21.426], [3.778, 6.62, 18.026], [5.412, 8.689, 19.762], [10.42, 3.647, 17.493], [5.44, 6.893, 23.444], [5.106, 2.069, 18.198], [3.692, 0.484, 23.011], [3.73, 2.646, 14.642], [7.003, 10.06, 19.152], [1.861, 7.362, 18.066], [1.941, 8.323, 21.908], [8.941, 3.076, 21.928], [8.939, 4.45, 23.397], [1.942, 1.636, 23.448], [0.077, 9.864, 19.403], [5.441, 8.323, 21.908], [9.09, 2.058, 18.068], [3.88, 5.581, 16.325], [3.895, 5.08, 19.437], [4.06, 9.563, 15.994], [7.103, 4.728, 19.389], [3.898, 9.841, 19.265], [7.19, 5.743, 23.023], [3.69, 5.743, 23.022], [2.08, 9.301, 14.788], [8.94, 6.892, 23.443], [5.439, 9.697, 23.375], [7.421, 8.864, 17.65], [1.939, 4.45, 23.397], [5.442, 3.075, 21.929], [5.694, 5.648, 15.457], [2.901, 9.103, 17.487], [8.926, 0.49, 19.317], [0.19, 5.742, 23.021], [3.774, 0.808, 15.219], [3.689, 4.483, 21.443], [0.192, 0.486, 23.011], [4.013, 4.038, 17.739], [1.867, 5.812, 19.488], [8.076, 2.724, 15.901], [0.19, 4.484, 21.442], [5.44, 4.451, 23.397], [7.191, 4.485, 21.442], [1.944, 8.751, 19.768], [0.191, 1.961, 21.633], [8.944, 9.695, 23.376], [1.94, 6.892, 23.442], [5.654, 5.949, 19.606], [3.691, 7.206, 21.626], [0.19, 7.206, 21.625], [8.941, 8.322, 21.908], [7.12, 1.48, 18.088], [9.11, 8.523, 19.804], [1.943, 3.075, 21.928], [8.942, 1.635, 23.45], [7.19, 7.206, 21.625], [7.193, 1.961, 21.634], [2.077, 6.571, 16.119], [5.332, 0.745, 19.766], [0.072, 4.764, 19.246], [5.444, 1.635, 23.45], [1.942, 9.698, 23.376], [1.767, 3.156, 19.673], [3.071, 1.397, 18.676], [3.686, 9.731, 21.423], [1.853, 1.969, 18.964], [3.222, 9.143, 12.688], [6.743, 7.493, 14.294], [8.55, 6.734, 14.041], [9.877, 2.404, 14.018], [5.612, 2.691, 16.079], [5.753, 6.942, 15.013], [0.158, 9.374, 15.638], [2.63, 4.11, 15.477], [6.832, 3.17, 16.425], [8.974, 3.274, 19.697], [2.058, 9.185, 13.419], [0.687, 4.978, 15.99], [7.025, 4.006, 17.496], [0.692, 1.266, 18.646], [0.267, 8.852, 17.652], [0.121, 6.223, 17.711], [5.059, -0.077, 17.503], [4.926, 3.628, 13.428], [8.895, 7.515, 17.849]]}, "run_times": ["melt and quench of 2 cells with the learned potential PET-MAD, 64 runs (164 atoms): 2,041 to 6,182 s each on 4 vCPUs (AMD EPYC, Intel Xeon).", "r²SCAN relaxation, 128 runs (164 atoms): 115 to 1,090 s each on 16 vCPUs (AMD EPYC, Intel Xeon).", "HSE06 single point, 4 runs (164 atoms): 442 to 849 s each on 16 vCPUs (AMD EPYC, Intel Xeon)."]}